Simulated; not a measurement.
{"formula": "Na4FePtO6", "space_group": "C2", "property": "band gap", "method": {"name": "HSE06, without phonons or spin–orbit coupling", "program": "dft", "known_error": "In our tests on 44 magnetic insulators of 3d metals, HSE06 missed the measured gap, mostly an edge of absorption, by 0.7 eV on average, and was usually too wide."}, "notes": ["The least direct gap is taken within one spin.", "HSE06 with spin–orbit coupling isn't set up here for magnets.", "Spin–orbit coupling, which is left out, may change this gap.", "Coordinates of k are in the reciprocal axes of the conventional cell.", "The remaining notes are on the crystal's structure and ground state.", "r²SCAN+U can choose the wrong magnetic order, or give one to a crystal that really has none."], "caution": "Some of these results are doubtful; see the notes after them.", "structure": {"cell": {"a": 5.384, "b": 9.32, "c": 5.604, "beta": 109.09}, "sites": [["Na", "2a", 0, 0, 0], ["Na", "2a", 0, 0.3163, 0], ["Na", "2a", 0, 0.6588, 0], ["Na", "2b", 0, 0.1578, 0.5], ["Fe", "2b", 0, 0.4909, 0.5], ["Pt", "2b", 0, 0.8253, 0.5], ["O", "4c", 0.2034, 0.6597, 0.708], ["O", "4c", 0.2485, 0.4731, 0.2914], ["O", "4c", 0.2433, 0.8413, 0.2931]], "relaxed_in": "r²SCAN+U (U = 2.5 eV on Fe)", "starting_structure": "a guess, made by putting other elements into another crystal's structure, and relaxing or resizing it with learned potentials"}, "values": {"band_gap_eV": 0.51, "gap_type": "indirect", "valence_top_at": "zone-boundary point k = (0.5, 0.5, −0.5)", "conduction_bottom_at": "zone-boundary point k = (0, 1, 0)", "least_direct_gap_eV": 0.56, "least_direct_gap_at": "zone-boundary point k = (0, 1, 0)", "band_gap_with_spin_orbit_eV": null, "sizes_of_the_largest_moments_within_atomic_spheres_μB": {"Fe": 4.03, "Pt": 0.37}}, "ground_state": {"method": "r²SCAN+U", "program": "dft", "energy_above_hull_meV_per_atom": 16, "band_gap_eV": 0.0, "band_gap_with_spin_orbit_eV": 0.0, "magnetic_order": "ferrimagnetic", "kind_of_order_is_decided_in_this_method": false}, "notes_on_the_results": {"notes": ["Both edges belong to the majority spin.", "HSE06 can hold up moments and open a false gap in a compound of a 4d or 5d metal that is really a metal, as many ruthenates and molybdates are.", "The structure was relaxed as a metal's, since r²SCAN+U leaves it no gap.", "The remaining notes are on the crystal's structure and ground state.", "The magnetic order is undecided, since the lowest states are too close to rank with confidence.", "The ground state's Fermi level lies about 0.2 eV below a gap of about 2.0 eV, with 1 hole between them for every 12 atoms.", "The crystal comes out as a metal with its U, which suits insulators: a U favours moments, and an order of charges or orbitals that would open a gap can be missed."]}, "run_times": {"this_property": ["HSE06 single point with band energies, 3 runs (12 atoms, 5×5×5 k-mesh, spin-polarised): from 79 s (bands at 5 k-points) to 1.8 min (bands at 17 k-points) on 16 vCPUs (AMD EPYC), summing to 4.6 min.", "PBEsol+U single point, 2 runs (12 atoms, 3×3×3 k-mesh, spin-polarised): 6 to 7 s each on 4 vCPUs (Intel Xeon).", "PBEsol+U search for the lowest filling of the orbitals (12 atoms, 3×3×3 k-mesh, spin-polarised, light settings): 10 s on 4 vCPUs (Intel Xeon).", "Together these used 75 vCPU-minutes."]}}